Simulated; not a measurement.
{"about": "The threshold displacement energy is the least kinetic energy that one atom of a crystal has to be given for a defect to be left behind. It decides which ions and electrons damage the crystal in plasma etching, ion implantation and electron microscopy, and it depends strongly on the direction of the kick.", "case": "Si, bonded to 4 O, in SiO2 (α-quartz structure), kicked in one direction (random direction 5, along [0.27 −1 0.73 −0.64], 49° from pointing at a bonded neighbour)", "series": ["Displacing Si, bonded to 4 O, in SiO2 (α-quartz structure), as the kick's direction (indexed in hexagonal axes) changes", "Displacing an atom A, bonded to 4 X, in crystals AX2 of the α-quartz structure, with the kick's direction fixed (random direction 5, along [0.27 −1 0.73 −0.64], 49° from pointing at a bonded neighbour), as the crystal changes"], "method": "Born–Oppenheimer molecular dynamics in r²SCAN, in VASP (plane waves to 400 eV, the PAW files Si_GW, O_GW_new, the Γ point alone, no spin, and Gaussian smearing of 0.1 eV), in a cell of 180 atoms at the lattice constants of r²SCAN. One atom of the relaxed crystal is given the kick, and our own velocity Verlet integrator moves the atoms on VASP's forces. Friction on the half of the atoms that lie farthest from the kick stands in for the rest of the crystal. A trajectory ends once every atom is back on a site of its own element, though not necessarily its first one, or once the damage has stopped changing. What is left is then relaxed, and counts as damage if an atom is still out of place and the cell lies over 0.5 eV above the perfect one. The kick is raised in strides of 20%, or more while no atom gets far, and the first stride that leaves damage is halved. Where an atom first went over 1.8 bonds and came back, at under two thirds of the threshold, the kicks 9.5% on either side are tried too.", "limits": "The nuclei are classical and start at rest, with no thermal or zero-point motion, which would blur the threshold. The electrons stay in their lowest state without spin, so excited states and doping play no part. The cell as a whole is neutral, though a vacancy and an interstitial in it can take opposite charges. Damage counts as lasting if it's still there at the end, however small the barrier to its healing, so much of it may not survive at room temperature. A stronger kick doesn't always leave more damage, and a narrow window of damage can be missed between the kicks that were tried, or below them.", "tests_of_the_method": "The cell's size, the friction and the rules for ending a trajectory were tested without DFT, on 180 thresholds in eight classical models of Si, diamond, SiC, GaN, CdTe, quartz and MgO, against longer runs in cells of about 4,000 atoms with no friction, and with the damage relaxed in both. Of the thresholds for any damage, 60% were the same and 86% within 20%, but 8% differed by over a factor of 1.5, and those for a vacancy and an interstitial did about as well. In the same models a search in steps of 9.5% found a lower window of damage in a tenth of the cases, a median 30% lower. The PAW files' errors at short range are from two free atoms' energy in r²SCAN, in VASP at 400 eV, less that with all electrons, in PySCF. Of 24 relaxed vacancy–interstitial pairs that were drawn at random (in Al2O3, AlN, GaAs, Ge, MgO, Si3N4, SiC, SiGe, SiO2), and run for 0.5 ps at about 250 K, 24 lasted. ", "lab_check": "In oxides this method missed its check against measurements. It sets r²SCAN's least threshold for a vacancy and an interstitial, over 10 to 16 directions, against one study's least threshold for each atom, as measured by irradiation with electrons: Al in Al2O3, 16.4 against 18 eV (−9%, Radiation Effects 74, 181 (1983)); O in Al2O3, 21.6 against 76 eV (−72%, Radiation Effects 74, 181 (1983)); O in MgO, 19.7 against 49 eV (−60%, J. Chem. Phys. 90, 807 (1989)). Other measurements for O in Al2O3 run from 40 to 90 eV. The median error is 60%, against a pass mark of 25%. Of the 3 pairs whose measured values differ by a factor of 1.5 or more, 3 are in the right order, against a mark of 80%, and the error in their log ratios is 81% of those ratios' size, against a mark of 50%. That is 3 of the 6 atoms that were planned, and the rest were left out for their cost and their little use in chips. Our damage may be among any element and has to last only a picosecond or less, whereas a measurement is put down to one element, and sees only defects that last far longer. The cause of the miss isn't known. These lowest pairs were each run for 0.5 ps at about 280 K and at 890 K. That of O in Al2O3 healed in one of its two runs, but the next lowest, at 23.7 eV, lasted, as did the other two.", "crystal_in_r²SCAN": {"name": "SiO2 (α-quartz structure)", "axes_in_which_directions_are_indexed_Å": {"a": [4.908, 0.0, 0.0], "b": [-2.454, 4.25, 0.0], "c": [0.0, 0.0, 5.402]}, "volume_per_atom_Å³": 12.52, "masses_Da": {"Si": 28.08, "O": 16.0}, "shortest_distance_between_the_supercell's_images_Å": 14.1, "the_struck_atom's_bonds_Å": {"O": [1.62, 1.62, 1.62, 1.62]}, "the_struck_atom's_Bader_charge": 3.23, "mean_Bader_charges": {"Si": 3.23, "O": -1.62}}, "direction": {"name": "random direction 5, along [0.27 −1 0.73 −0.64], 49° from pointing at a bonded neighbour", "unit_vector": [0.239, -0.878, -0.414], "atoms_near_its_line": [{"element": "O", "ahead_Å": 0.19, "aside_Å": 1.61}, {"element": "O", "ahead_Å": 0.25, "aside_Å": 1.6}, {"element": "O", "ahead_Å": 1.05, "aside_Å": 1.23}, {"element": "O", "ahead_Å": 3.32, "aside_Å": 1.17}]}, "threshold_displacement_energy_in_r²SCAN": {"for_any_lasting_damage": {"eV": 34.2, "between_eV": [32.6, 35.7]}, "for_a_vacancy_and_an_interstitial": {"eV": 53.8, "between_eV": [51.4, 56.3]}, "about": "Each is the middle of the two kicks that it lies between. The second needs an empty site: one that is left over when as many sites as possible are each given an atom of their own, within 0.8 of their shortest bond, or 0.65 for an atom of another element that has a nearer site. In this open network, an atom with up to four neighbours also fills its first site while it keeps half of them, and has no bond to its own element. And a left-over site with up to four neighbours counts as empty only if the changes in all the atoms' coordination numbers, taken without sign and with 2 more for each bond between anions, add up to more than its own number of neighbours. Otherwise the network is taken to have only switched bonds. The second is usually sought up to three times the first, or 153 eV. The first also counts switched bonds and swapped atoms, if they cost over 0.5 eV. Either counts damage among any of the crystal's elements, and not only the struck one."}, "kicks_tried_in_r²SCAN": [{"kick_eV": 11.9, "outcome": "no damage: the crystal healed", "farthest_move_of_the_struck_atom_Å": 1.61, "most_kinetic_energy_of_another_atom_eV": 1.8, "fs": 142, "steps": 50, "drift_in_energy_as_percent_of_the_kick": 2.9}, {"kick_eV": 14.3, "outcome": "no damage: the crystal healed", "farthest_move_of_the_struck_atom_Å": 1.83, "most_kinetic_energy_of_another_atom_eV": 2.2, "fs": 158, "steps": 58, "drift_in_energy_as_percent_of_the_kick": 3.9}, {"kick_eV": 17.2, "outcome": "no damage: the crystal healed", "farthest_move_of_the_struck_atom_Å": 2.07, "most_kinetic_energy_of_another_atom_eV": 2.5, "fs": 135, "steps": 53, "drift_in_energy_as_percent_of_the_kick": 1.6}, {"kick_eV": 20.6, "outcome": "no damage: the crystal healed", "farthest_move_of_the_struck_atom_Å": 2.34, "most_kinetic_energy_of_another_atom_eV": 3.3, "fs": 147, "steps": 65, "drift_in_energy_as_percent_of_the_kick": 1.3}, {"kick_eV": 24.8, "outcome": "no damage: the crystal healed", "farthest_move_of_the_struck_atom_Å": 2.71, "most_kinetic_energy_of_another_atom_eV": 1.8, "fs": 157, "steps": 70, "drift_in_energy_as_percent_of_the_kick": 0.2}, {"kick_eV": 29.7, "outcome": "no damage: the crystal healed", "farthest_move_of_the_struck_atom_Å": 3.21, "most_kinetic_energy_of_another_atom_eV": 1.9, "fs": 188, "steps": 86, "drift_in_energy_as_percent_of_the_kick": 1.3}, {"kick_eV": 32.6, "outcome": "no damage: the crystal healed", "farthest_move_of_the_struck_atom_Å": 3.51, "most_kinetic_energy_of_another_atom_eV": 2.5, "fs": 207, "steps": 97, "drift_in_energy_as_percent_of_the_kick": 0.7}, {"kick_eV": 35.7, "outcome": "damage with no empty site (atoms between sites or sharing one: 1 O and 2 Si)", "farthest_move_of_the_struck_atom_Å": 3.76, "most_kinetic_energy_of_another_atom_eV": 2.1, "stored_energy_eV": 5.18, "fs": 475, "steps": 177, "drift_in_energy_as_percent_of_the_kick": 0.5}, {"kick_eV": 42.8, "outcome": "damage with no empty site (atoms between sites or sharing one: 1 O and 3 Si; atoms that are shifted, but keep their neighbours: 4 O and 1 Si)", "farthest_move_of_the_struck_atom_Å": 5.39, "most_kinetic_energy_of_another_atom_eV": 3.1, "stored_energy_eV": 5.9, "fs": 523, "steps": 215, "drift_in_energy_as_percent_of_the_kick": 1.0}, {"kick_eV": 51.4, "outcome": "damage with no empty site (atoms between sites or sharing one: 2 O and 2 Si; atoms that are shifted, but keep their neighbours: 2 O)", "farthest_move_of_the_struck_atom_Å": 6.58, "most_kinetic_energy_of_another_atom_eV": 4.1, "stored_energy_eV": 6.07, "fs": 662, "steps": 272, "drift_in_energy_as_percent_of_the_kick": 0.6}, {"kick_eV": 56.3, "outcome": "damage (empty sites: 1 Si; atoms between sites or sharing one: 2 O and 2 Si; atoms that are shifted, but keep their neighbours: 1 O and 1 Si)", "farthest_move_of_the_struck_atom_Å": 7.17, "most_kinetic_energy_of_another_atom_eV": 3.8, "stored_energy_eV": 18.81, "fs": 567, "steps": 240, "drift_in_energy_as_percent_of_the_kick": -0.1}, {"kick_eV": 61.6, "outcome": "damage (empty sites: 1 Si; atoms between sites or sharing one: 4 O and 1 Si; atoms that are shifted, but keep their neighbours: 1 O and 2 Si)", "farthest_move_of_the_struck_atom_Å": 8.32, "most_kinetic_energy_of_another_atom_eV": 4.2, "stored_energy_eV": 18.42, "fs": 465, "steps": 238, "drift_in_energy_as_percent_of_the_kick": 0.7}], "course_of_the_weakest_damaging_kick_in_r²SCAN": {"kick_eV": 35.7, "columns": ["fs", "the struck atom's distance from its site, Å", "its kinetic energy, eV", "the cell's potential energy, eV"], "rows": [[3.59, 0.55, 30.44, 5.03], [5.07, 0.75, 27.59, 7.14], [7.4, 1.06, 24.89, 8.37], [10.76, 1.48, 21.83, 10.95], [16.24, 2.1, 16.26, 15.96], [24.93, 2.88, 9.68, 20.78], [36.33, 3.58, 2.75, 26.67], [56.17, 3.71, 0.16, 29.17], [81.84, 3.53, 0.95, 25.8], [124.63, 3.01, 0.69, 24.03], [185.98, 2.03, 1.19, 19.7], [275.88, 1.08, 0.21, 14.9], [414.07, 1.48, 0.13, 11.83]], "highest_potential_energy": {"eV": 29.17, "as_percent_of_the_kick": 82, "fs": 56.2, "the_struck_atom's_distance_from_its_site_Å": 3.71}, "most_kinetic_energy_of_another_atom": {"element": "O", "eV": 2.1, "fs": 8.2}, "closest_approaches_Å": {"O–O": 2.17, "O–Si": 1.34, "Si–Si": 2.17}, "error_of_the_PAW_files_for_two_free_atoms_that_close_as_percent_of_the_kick": {"O–Si": 0.3}}, "what_it_leaves_in_r²SCAN": {"kick_eV": 35.7, "the_struck_atom_ends": "between sites, 1.4 Å from its start", "empty_sites": [], "atoms_out_of_place": 3, "those_atoms": [{"atom": "another Si (number 101)", "moved_Å": 1.49, "nearest_site": "Si", "from_that_site_Å": 1.49, "neighbours_Å": [["O", 1.58], ["O", 1.59], ["O", 1.61], ["O", 1.79]]}, {"atom": "the struck Si (number 0)", "moved_Å": 1.38, "nearest_site": "O", "from_that_site_Å": 1.3, "neighbours_Å": [["O", 1.62], ["O", 1.63], ["O", 1.63], ["O", 1.69]]}, {"atom": "another O (number 97)", "moved_Å": 0.79, "nearest_site": "O", "from_that_site_Å": 0.79, "neighbours_Å": [["Si", 1.65], ["Si", 1.69]]}], "atoms_that_took_a_like_atom's_site": 0, "stored_energy_eV": 5.18, "stored_as_percent_of_the_kick": 15}, "what_the_weakest_kick_that_empties_a_site_leaves_in_r²SCAN": {"kick_eV": 56.3, "the_struck_atom_ends": "between sites, 5.9 Å from its start", "empty_sites": [{"element": "Si", "from_the_struck_atom's_site_Å": 0.0}], "atoms_out_of_place": 6, "those_atoms": [{"atom": "the struck Si (number 0)", "moved_Å": 5.86, "nearest_site": "O", "from_that_site_Å": 1.78, "from_the_nearest_empty_site_or_its_periodic_image_Å": 5.86, "neighbours_Å": [["O", 1.62], ["O", 2.04]]}, {"atom": "another Si (number 18)", "moved_Å": 1.52, "nearest_site": "Si", "from_that_site_Å": 1.52, "from_the_nearest_empty_site_or_its_periodic_image_Å": 7.45, "neighbours_Å": [["O", 1.59], ["O", 1.59], ["O", 1.6], ["O", 1.82]]}, {"atom": "another O (number 95)", "moved_Å": 1.02, "nearest_site": "O", "from_that_site_Å": 1.02, "from_the_nearest_empty_site_or_its_periodic_image_Å": 1.7, "neighbours_Å": [["O", 1.47], ["Si", 1.74]]}, {"atom": "another O (number 93)", "moved_Å": 0.98, "nearest_site": "O", "from_that_site_Å": 0.98, "from_the_nearest_empty_site_or_its_periodic_image_Å": 1.75, "neighbours_Å": [["Si", 1.6], ["Si", 1.78]]}, {"atom": "another Si (number 101)", "moved_Å": 0.9, "nearest_site": "Si", "from_that_site_Å": 0.9, "from_the_nearest_empty_site_or_its_periodic_image_Å": 2.29, "neighbours_Å": [["O", 1.66], ["O", 1.67], ["O", 1.74], ["O", 1.78], ["O", 1.93]], "note": "It keeps the neighbours that it started with."}, {"atom": "another O (number 35)", "moved_Å": 0.74, "nearest_site": "O", "from_that_site_Å": 0.74, "from_the_nearest_empty_site_or_its_periodic_image_Å": 3.46, "neighbours_Å": [["Si", 1.63], ["Si", 1.67]], "note": "It keeps the neighbours that it started with."}], "atoms_that_took_a_like_atom's_site": 0, "stored_energy_eV": 18.81, "stored_as_percent_of_the_kick": 33}, "energies_by_method": {"about": "Single points in VASP, without spin, on the r²SCAN structures from the kick of 35.7 eV, each less the perfect cell's energy in the same method. They show how far the methods agree on the energies behind the threshold, and aren't thresholds themselves.", "potential_energy_of_its_highest_frame": {"r²SCAN": {"eV": 29.17}, "PBEsol": {"eV": 27.14, "percent_over_r²SCAN": -7.0}, "RPBE": {"eV": 27.18, "percent_over_r²SCAN": -6.8}, "HSE06": {"eV": 29.74, "percent_over_r²SCAN": 1.9}, "with_other_settings": {"r²SCAN on four k-points": {"eV": 29.17, "percent_over_r²SCAN": 0.0}}, "the_methods_agree_on_its_sign": true}, "energy_stored_in_the_relaxed_damage": {"r²SCAN": {"eV": 5.18}, "PBEsol": {"eV": 5.14, "percent_over_r²SCAN": -0.8}, "RPBE": {"eV": 5.24, "percent_over_r²SCAN": 1.2}, "HSE06": {"eV": 5.74, "percent_over_r²SCAN": 10.8}, "with_other_settings": {"r²SCAN on four k-points": {"eV": 5.18, "percent_over_r²SCAN": -0.1}}, "the_methods_agree_on_its_sign": true}, "spin": "In r²SCAN, a start from parallel moments on the atoms around the damage finds no lower state with spin."}, "projectiles_from_r²SCAN's_threshold_for_any_damage": {"about": "The least energy with which each could hand a free atom of this element 34.2 eV, in one head-on collision. These aren't a real ion's thresholds: it loses energy on its way in and pushes on several atoms at once, but in a compound can hand on more by way of another element's atom.", "ions_eV": {"H": 256.0, "He": 78.3, "B": 42.6, "F": 35.5, "Ar": 35.3, "As": 43.1, "Xe": 58.9}, "electron_keV": 331.0}, "doubts": ["Some of these results are doubtful; see the notes after them."], "structures": {"about": "Lengths are in Å, positions are Cartesian, and atoms are counted from 0.", "primitive_cell": {"symbols": ["Si", "Si", "Si", "O", "O", "O", "O", "O", "O"], "cell": [[4.9076, 0.0, 0.0], [-2.4538, 4.2501, 0.0], [0.0, 0.0, 5.4025]], "positions": [[2.2936, 0.0, 3.6016], [3.7608, 1.9863, 1.8008], [1.307, 2.2638, 0.0], [-1.0976, 3.095, 2.9776], [0.3223, 1.752, 1.1768], [0.7753, 3.6532, 4.7784], [3.2291, 0.5969, 2.4248], [1.3562, 1.1551, 4.2256], [2.7761, 2.4981, 0.624]]}, "struck_atom_of_the_primitive_cell": 0, "supercell_in_primitive_vectors": [[-1, -3, 1], [3, 1, -1], [0, 2, 2]], "struck_atom_of_the_supercell": {"number": 0, "starts_at": [7.2, -8.5, 9.005]}, "supercell_after_the_kick_of_35.7_eV": {"symbols": ["Si", "Si", "Si", "O", "O", "O", "O", "O", "O", "Si", "Si", "Si", "O", "O", "O", "O", "O", "O", "Si", "Si", "Si", "O", "O", "O", "O", "O", "O", "Si", "Si", "Si", "O", "O", "O", "O", "O", "O", "Si", "Si", "Si", "O", "O", "O", "O", "O", "O", "Si", "Si", "Si", "O", "O", "O", "O", "O", "O", "Si", "Si", "Si", "O", "O", "O", "O", "O", "O", "Si", "Si", "Si", "O", "O", "O", "O", "O", "O", "Si", "Si", "Si", "O", "O", "O", "O", "O", "O", "Si", "Si", "Si", "O", "O", "O", "O", "O", "O", "Si", "Si", "Si", "O", "O", "O", "O", "O", "O", "Si", "Si", "Si", "O", "O", "O", "O", "O", "O", "Si", "Si", "Si", "O", "O", "O", "O", "O", "O", "Si", "Si", "Si", "O", "O", "O", "O", "O", "O", "Si", "Si", "Si", "O", "O", "O", "O", "O", "O", "Si", "Si", "Si", "O", "O", "O", "O", "O", "O", "Si", "Si", "Si", "O", "O", "O", "O", "O", "O", "Si", "Si", "Si", "O", "O", "O", "O", "O", "O", "Si", "Si", "Si", "O", "O", "O", "O", "O", "O", "Si", "Si", "Si", "O", "O", "O", "O", "O", "O"], "cell": [[2.4538, -12.7503, 5.4025], [12.269, 4.2501, -5.4025], [-4.9076, 8.5002, 10.8049]], "positions": [[8.1, -9.54, 8.97], [8.77, -6.87, 7.36], [6.24, -6.39, 5.5], [3.78, -5.35, 8.43], [5.1, -6.77, 6.55], [5.62, -4.73, 10.28], [8.65, -8.4, 7.96], [6.34, -7.14, 9.3], [7.67, -6.45, 6.25], [4.77, -4.21, 9.02], [6.2, -2.24, 7.22], [3.76, -2.04, 5.46], [1.29, -1.12, 8.34], [2.76, -2.52, 6.64], [3.1, -0.59, 10.26], [5.71, -3.66, 7.8], [3.83, -2.99, 9.53], [5.17, -1.64, 6.12], [4.81, -4.26, 14.32], [6.21, -2.23, 12.57], [3.74, -1.98, 10.79], [1.43, -1.2, 13.75], [2.79, -2.61, 11.94], [3.27, -0.65, 15.58], [5.75, -3.65, 13.16], [3.84, -3.12, 14.91], [5.2, -1.69, 11.42], [2.27, -0.13, 3.54], [3.85, 1.8, 1.82], [1.39, 2.34, 0.09], [-1.11, 3.06, 3.01], [0.31, 1.78, 1.15], [0.85, 3.62, 4.69], [3.21, 0.4, 2.33], [1.37, 1.07, 4.15], [2.81, 2.53, 0.83], [2.24, -0.01, 9.02], [3.65, 2.02, 7.3], [1.34, 2.21, 5.31], [-1.07, 3.12, 8.36], [0.32, 1.77, 6.5], [0.73, 3.68, 10.24], [3.26, 0.58, 7.9], [1.33, 1.21, 9.56], [2.81, 2.36, 5.98], [2.32, -0.03, 14.42], [3.72, 2.08, 12.65], [1.29, 2.27, 10.79], [-0.88, 3.1, 13.79], [0.33, 1.66, 11.94], [1.02, 3.57, 15.63], [3.24, 0.67, 13.29], [1.33, 1.05, 15.08], [2.76, 2.5, 11.41], [-0.14, 4.27, 9.0], [1.38, 6.17, 7.13], [-1.19, 6.5, 5.44], [-3.64, 7.43, 8.45], [-2.26, 6.12, 6.59], [-1.75, 7.88, 10.27], [0.85, 4.81, 7.84], [-1.08, 5.45, 9.58], [0.28, 6.69, 6.06], [0.04, 4.23, 14.52], [1.34, 6.38, 12.65], [-1.16, 6.48, 10.83], [-3.59, 7.2, 13.74], [-2.11, 5.86, 11.99], [-1.71, 7.78, 15.53], [0.93, 5.02, 13.42], [-0.99, 5.26, 15.2], [0.29, 6.74, 11.47], [9.59, -4.17, 3.64], [11.12, -2.28, 1.84], [8.71, -1.89, 0.0], [6.26, -0.87, 2.88], [7.68, -2.4, 1.13], [7.96, -0.38, 4.78], [10.56, -3.68, 2.43], [8.75, -2.9, 4.2], [10.17, -1.71, 0.65], [9.65, -4.35, 8.97], [10.99, -2.14, 7.23], [8.59, -1.77, 5.37], [6.28, -1.17, 8.43], [7.63, -2.41, 6.51], [8.27, -0.66, 10.09], [10.44, -3.56, 7.79], [8.64, -3.27, 9.65], [10.02, -1.51, 6.08], [7.22, 0.3, 3.49], [8.78, 1.99, 1.71], [6.25, 2.18, -0.07], [4.16, 2.73, 3.1], [5.24, 1.55, 1.03], [5.71, 3.86, 5.06], [8.37, 0.57, 2.38], [6.47, 1.74, 3.74], [7.71, 2.41, 0.58], [7.22, -0.02, 9.05], [8.72, 2.09, 7.42], [6.13, 3.3, 6.47], [3.54, 3.21, 8.42], [5.25, 2.05, 6.96], [5.67, 3.6, 10.04], [8.06, 0.7, 7.86], [6.27, 1.06, 9.79], [7.68, 2.97, 6.52], [7.2, 0.03, 14.34], [8.66, 2.02, 12.58], [6.21, 2.28, 10.85], [3.68, 3.22, 13.81], [5.21, 1.91, 12.06], [5.55, 3.65, 15.63], [8.08, 0.6, 13.1], [6.3, 1.21, 14.98], [7.68, 2.61, 11.42], [4.64, 4.23, 8.99], [6.17, 6.28, 7.09], [3.73, 6.48, 5.16], [1.5, 7.27, 8.33], [2.78, 5.89, 6.41], [3.3, 7.99, 10.15], [5.68, 4.63, 7.6], [3.94, 5.53, 9.56], [5.13, 6.81, 6.04], [14.53, -4.26, 3.63], [15.98, -2.21, 1.86], [13.57, -1.95, 0.07], [11.17, -1.2, 3.04], [12.59, -2.53, 1.22], [13.11, -0.6, 4.73], [15.35, -3.57, 2.43], [13.55, -3.2, 4.35], [15.0, -1.61, 0.7], [12.1, -0.01, 3.62], [13.54, 1.99, 1.77], [11.19, 2.28, -0.14], [8.85, 3.1, 2.89], [10.23, 1.78, 1.05], [10.7, 3.64, 4.72], [12.94, 0.63, 2.4], [11.12, 1.08, 4.29], [12.66, 2.5, 0.5], [12.11, 0.02, 9.06], [13.62, 1.9, 7.21], [11.12, 2.24, 5.42], [8.96, 3.0, 8.72], [10.06, 1.83, 6.57], [10.79, 3.8, 10.35], [13.09, 0.52, 7.87], [11.29, 1.29, 9.66], [12.59, 2.41, 6.06], [9.76, 4.25, 3.56], [11.14, 6.29, 1.75], [8.64, 6.52, 0.0], [6.43, 7.1, 3.03], [7.74, 5.86, 1.16], [8.25, 7.91, 4.72], [10.67, 4.89, 2.39], [8.82, 5.37, 4.25], [10.11, 6.81, 0.61], [9.8, 4.3, 9.18], [11.18, 6.23, 7.25], [8.72, 6.51, 5.38], [6.26, 7.17, 8.43], [7.63, 5.99, 6.49], [8.05, 7.9, 10.23], [10.64, 4.86, 7.91], [8.79, 5.44, 9.7], [10.12, 6.75, 6.14], [7.17, 8.42, 8.98], [8.66, 10.33, 7.16], [6.23, 10.67, 5.35], [3.78, 11.61, 8.37], [5.23, 10.32, 6.56], [5.76, 12.18, 10.06], [8.12, 8.92, 7.76], [6.26, 9.65, 9.5], [7.72, 10.84, 5.95]]}}, "notes_on_the_results": {"doubts": ["At 42.8 eV a site of Si is left over, but counts as switched bonds since nearly every atom keeps its usual number of neighbours, so the threshold for a vacancy may rest on our rule for an empty site.", "At 51.4 eV a site of Si is left over, but counts as switched bonds since nearly every atom keeps its usual number of neighbours, so the threshold for a vacancy may rest on our rule for an empty site."]}, "run_times": ["r²SCAN relaxation of the crystal's own cell in VASP (9 atoms): 445 s on 16 vCPUs (AMD EPYC).", "r²SCAN relaxation in VASP (180 atoms): 1,150 s on 32 vCPUs (AMD EPYC).", "a leg of a r²SCAN trajectory in VASP, 62 runs (180 atoms): 487 to 10,666 s each on 32 vCPUs (AMD EPYC, Intel Xeon).", "r²SCAN relaxation after a trajectory, in VASP, 5 runs (180 atoms): 1,097 to 1,516 s each on 32 vCPUs (AMD EPYC, Intel Xeon).", "single points in VASP (r²SCAN, PBEsol, RPBE), 3 runs (180 atoms): 278 to 345 s each on 32 vCPUs (AMD EPYC, Intel Xeon).", "single point in VASP (r²SCAN), 4 runs (180 atoms): 267 to 905 s each on 32 vCPUs (AMD EPYC).", "single points in VASP (r²SCAN, HSE06), 3 runs (180 atoms): 1,349 to 1,849 s each on 32 vCPUs (AMD EPYC, Intel Xeon).", "r²SCAN single point in VASP, with Bader's charges by critic2 (180 atoms): 228 s on 32 vCPUs (Intel Xeon)."]}